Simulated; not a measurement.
{"formula": "SrAg2F4", "space_group": "Cmmm", "property": "orbital make-up of the electronic states", "method": {"name": "r²SCAN, with Löwdin's projections of the states", "program": "our DFT code", "known_error": "In our tests on 61 crystals, our DFT code and VASP agreed within 0.05 eV on a centre and 1 point on a share nine times in ten, but another choice of orbitals often changes a share by 10 to 60% of itself, and typically moves a centre by 0.1 eV, or by 0.3 for an early metal's d and 0.7 for a metal's p."}, "notes": ["Our DFT code projects the states on free atoms' orbitals, made orthogonal by Löwdin's method, and our own script averages over energy, so counts and shares are approximate.", "A shell's centre is the mean energy of the middle 80% of its filled states, over all its element's atoms, and its marks are the means around their 10% and 90% points. Its count includes its share of the bonds, so a formally empty shell has one too.", "What a shell has below the lowest energy that is counted, as in the 2s bands of N, O and F, is left out, so its count can be short.", "Energies are from the valence-band top, and states are counted down to −12 eV. A shell may have gaps between its marks, so its centre is a mean and needn't be a level. Weight in a distant band can pull a mark far out, and the centre too.", "The shares of the highest filled and the lowest empty state are means over any states that are degenerate with them. Those within 0.3 eV can differ, since a flatter band nearby can outweigh that state.", "The empty d shell of Sr is projected on for the shares, and not for the counts.", "The d shell of Sr is wide enough to take in part of the neighbours' states, so its weight in the filled states can be too high.", "The remaining notes are on the crystal's structure and ground state.", "r²SCAN puts Cu's and Ag's filled d levels too high, so such a compound's gap is typically 1 to 2 eV too narrow, and can close."], "caution": "Some of these results are doubtful; see the notes after them.", "structure": {"cell": {"a": 5.789, "b": 8.85, "c": 4.103}, "sites": [["Ag", "4i", 0, 0.2001, 0], ["Sr", "2c", 0.5, 0, 0.5], ["F", "4f", 0.25, 0.25, 0.5], ["F", "4g", 0.2706, 0, 0]], "relaxed_in": "r²SCAN", "starting_structure": "a calculated one from the Alexandria database"}, "values": {"filled_shells": {"Ag 4d": {"electrons_per_atom": 9.9, "centre_eV": -1.21, "lower_mark_eV": -3.3, "upper_mark_eV": -0.4}, "F 2p": {"electrons_per_atom": 5.7, "centre_eV": -3.49, "lower_mark_eV": -4.5, "upper_mark_eV": -1.5}}, "shares_within_0.3_eV_of_the_valence_band_top_percent": {"Ag 4d": 71, "F 2p": 29}, "shares_within_0.3_eV_of_the_conduction_band_bottom_percent": {"F 2p": 3, "Ag 4d": 1, "Sr 4d": 1, "the rest": 94}, "shares_of_the_highest_filled_state_percent": {"Ag 4d": 65, "F 2p": 34}, "shares_of_the_lowest_empty_state_percent": {"Ag 4d": 1, "Sr 4d": 1, "the rest": 97}}, "ground_state": {"method": "r²SCAN", "program": "our DFT code", "energy_above_hull_meV_per_atom": 80, "magnetic_order": "none"}, "notes_on_the_results": {"notes": ["The rest of the states lies in shells that aren't named, such as most elements' outer s, or in no orbital, as between the atoms. At the conduction-band bottom it is so large that the named shells are a poor description. Most metals' empty p shells aren't projected on, so their neighbours' counts and shares take in part of that weight."]}, "run_times": {"this_property": ["Our DFT code, r²SCAN single point with density of states, 2 runs (7 atoms, 150 k-points, 2,016-point k-mesh for the density of states): 8 to 11 s each on 16 vCPUs.", "Of these, the runs added for the analysis of the shells (methods run: r²SCAN) used 2.1 vCPU-minutes.", "Of these, the runs added for the analysis of the band edges (methods run: r²SCAN) used 2.9 vCPU-minutes.", "A calculation may also rest on runs that weren't added for it."]}}